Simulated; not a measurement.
{"material": "amorphous Si₃₇B₃₅Al₂₈ oxide", "nominal_atomic_percent": {"Al": 10.43, "B": 13.04, "O": 62.76, "Si": 13.78}, "how_its_cells_were_made": "The learned potential PET-MAD-S 1.6 cooled 6 melts of about 102 atoms (starting temperature 4200 to 4400 K) at 120 K/ps, with its pressure corrected to DFT's, to 45% of their starting temperature, and then to 300 K in a few ps. VASP, in r²SCAN+rVV10 without spin, then relaxed each glass's atoms and volume at 0 K. Springs kept the hot anions from pairing. So fast a quench leaves more disorder than a real glass has, and the composition may really crystallise or unmix.", "cell": "Number 2 of 6. One cell's values scatter about the glass's.", "atoms_in_the_cell": {"Al": 10, "B": 14, "O": 64, "Si": 14}, "structure": {"method": "A learned potential's quench, last relaxed in r²SCAN+rVV10 by our DFT code.", "cubic_cell_side_angstrom": 11.417, "positions_angstrom": {"Al": [[8.71, 9.96, 6.35], [9.99, 0.06, 9.25], [8.31, 4.68, 3.65], [0.5, 9.25, 10.83], [8.76, 3.95, 7.05], [4.62, 10.54, 2.89], [10.76, 9.14, 2.02], [4.43, 9.15, 10.42], [1.57, 10.48, 3.72], [6.66, 0.51, 5.02]], "B": [[2.05, 3.61, 2.01], [4.11, 3.83, 7.3], [11.16, 8.52, 6.71], [0.62, 7.53, 8.77], [7.22, 5.69, 5.52], [10.92, 0.38, 2.43], [4.97, 8.65, 7.94], [6.44, 2.55, 2.84], [11.29, 2.59, 1.64], [1.88, 6.05, 2.04], [6.4, 7.16, 3.49], [1.74, 3.39, 6.67], [5.28, 1.61, 7.34], [0.45, 7.99, 4.59]], "O": [[9.48, 11.23, 7.52], [11.29, 8.48, 8.07], [2.85, 2.71, 1.41], [1.9, 2.2, 6.01], [4.74, 2.74, 6.78], [0.3, 10.82, 9.9], [1.34, 1.89, 9.81], [1.02, 9.2, 1.15], [1.11, 7.91, 9.96], [11.22, 2.87, 0.31], [7.27, 9.19, 5.91], [9.8, 5.11, 3.01], [6.61, 6.11, 9.3], [0.51, 3.87, 6.96], [9.2, 2.39, 6.52], [4.74, 8.89, 6.6], [6.3, 8.53, 8.39], [5.9, 8.05, 11.03], [6.61, 7.24, 2.16], [2.05, 11.1, 5.24], [10.32, 9.0, 0.09], [9.99, 8.88, 6.13], [10.2, 1.74, 9.48], [4.9, 1.3, 8.62], [9.92, 7.68, 2.39], [8.46, 0.08, 5.34], [8.18, 4.7, 5.47], [4.07, 0.58, 2.26], [3.0, 9.67, 2.9], [11.08, 0.73, 5.63], [2.55, 4.88, 2.21], [10.44, 1.65, 2.16], [10.11, 10.72, 2.3], [5.51, 10.5, 4.51], [7.12, 6.14, 4.16], [2.95, 11.29, 9.72], [8.82, 10.59, 10.11], [2.8, 4.13, 7.07], [5.51, 9.57, 1.81], [5.32, 10.63, 10.31], [4.77, 4.78, 8.04], [8.34, 8.0, 10.01], [6.12, 0.83, 6.62], [6.53, 6.07, 6.59], [9.83, 5.13, 7.66], [7.89, 9.2, 0.85], [1.23, 0.29, 7.68], [2.61, 7.21, 2.14], [0.81, 8.22, 5.9], [6.45, 1.47, 3.66], [4.0, 8.56, 8.84], [0.48, 9.03, 3.68], [0.78, 3.28, 2.4], [0.83, 0.24, 2.74], [0.54, 6.09, 1.76], [0.09, 6.73, 4.24], [11.41, 4.14, 9.52], [3.33, 8.96, 0.27], [5.6, 7.94, 4.25], [4.44, 1.56, 11.18], [7.3, 3.92, 7.96], [7.39, 3.51, 2.95], [5.49, 2.75, 1.87], [0.76, 6.27, 8.24]], "Si": [[4.23, 1.88, 1.34], [1.51, 0.39, 9.26], [6.82, 7.65, 9.64], [2.53, 8.72, 1.6], [1.24, 0.73, 6.11], [11.35, 4.91, 8.09], [6.32, 5.16, 8.02], [9.6, 0.92, 6.24], [4.47, 0.52, 9.96], [10.75, 6.38, 2.82], [11.34, 2.67, 10.15], [6.47, 8.54, 1.16], [5.78, 9.1, 5.38], [8.83, 9.25, 10.96]]}}, "density": {"method": "The volume that VASP's r²SCAN+rVV10 gave after the learned potential's quench.", "known_error": "It was 4% from the measured density (root mean square) in 45 oxide glasses and dense films.", "g_per_cm3": 2.05}, "thermal_conductivity": {"method": "Calculated by the harmonic theory of Allen and Feldman, in r²SCAN+rVV10 without spin, by our plane-wave PAW DFT code. That relaxed the cell's atoms again at its volume, to 0.003 eV/Å, and found its force constants by perturbation theory, at 500 eV and Γ. They were interpolated to 4×4×4 wavevectors, with the long-ranged forces of the Born charges. A mode's diffusivity sums its couplings to the others by the heat flux, and we gave that sum's delta function a Gaussian's standard deviation of 1.7 meV, which is four spacings of the lower half of the modes. The modes have Bose–Einstein statistics, and the structure is frozen at every temperature. Anharmonicity, the long free paths of sound waves, any electrons' heat and a film's interfaces are left out.", "known_error": "It usually reads low, and it failed its check on films. For about 55 bulk oxide glasses at room temperature, it gave a median 0.8 of the measured value, and 0.65 to 1.1 for eight in ten. About a quarter of those were measured as diffusivities, which we multiplied by our own heat capacities. For 19 oxide and nitride films the median was 0.8 too, but that range was 0.5 to 1.6, and it predicted the changes between one laboratory's films no better than assuming none. In–Zn and In–Ga–Zn oxides read 0.45 to 0.75, and no oxide of Hf or Zr could be checked. Other temperatures are nearly unchecked, and the cold values can be much lower still, as Si₃N₄'s was at 100 K.", "at_300_k_w_per_m_k": 0.691, "along_x_y_and_z_at_300_k_w_per_m_k": [0.673, 0.74, 0.661], "by_temperature_w_per_m_k": {"100 K": 0.35, "150 K": 0.476, "200 K": 0.568, "250 K": 0.638, "300 K": 0.691, "400 K": 0.766, "500 K": 0.815, "600 K": 0.849}}, "dielectric_response": {"method": "Perturbation theory in r²SCAN+rVV10 by our DFT code, on a shifted 2×2×2 mesh, with the ions' part from the harmonic modes at Γ. One soft mode can dominate that part in a cell.", "known_error": "These weren't themselves checked against measurements. In 356 oxide cells both constants were a median 2% above those of a method in VASP, whose static constant erred by about 25% against measured oxides. That one was 1.6 to 1.8 times too high for five of nine films with much La or Zr, and only 0.4 to 0.6 of the four highest measured constants, those of Nb₂O₅, SrTa₂O₆, LaLuO₃ and a bismuth borate.", "electronic_dielectric_constant": 2.13, "static_dielectric_constant": 4.08, "mean_born_charges_e": {"Al": 2.65, "B": 2.17, "O": -1.58, "Si": 3.15}}, "run_times": ["r²SCAN+rVV10 relaxation, perturbation theory with a field and Allen–Feldman sums in our DFT code (102 atoms): 454 s on 16 vCPUs (AMD EPYC)."]}